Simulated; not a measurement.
{"formula": "Sc3FeAl3Sn2", "space_group": "P-62m", "property": "magnetic moments under pressure", "method": {"name": "r²SCAN, from cells of slightly less and more volume with the shape and atoms relaxed, at 0 K", "program": "dft", "known_error": "In our tests of r²SCAN on three strongly magnetic metals, the net moment's fall with pressure was within 12% of the measured one in two of them, but three times too small in YFe₂, and in 29 crystals whose d ln m/d ln V was 1 or more, another meta-GGA found no magnetic order in half, and typically differed by a factor of two in the rest."}, "notes": ["The values leave out spin–orbit coupling.", "The remaining notes are on the crystal's structure and ground state.", "r²SCAN puts the magnetic metals Cr, Fe and Co too low in energy beside many of their compounds, so one that has been made can seem unstable, most of all where that element is among its competing phases.", "r²SCAN can give a metal moments that are too large, or that the real one lacks, and can choose the wrong order."], "structure": {"cell": {"a": 6.991, "c": 4.092}, "sites": [["Sc", "3f", 0.3812, 0, 0], ["Fe", "1a", 0, 0, 0], ["Al", "3g", 0.7799, 0, 0.5], ["Sn", "2d", "1/3", "2/3", 0.5]], "relaxed_in": "r²SCAN", "starting_structure": "a calculated one from the Alexandria database"}, "values": {"log_moment_slope_with_log_volume": 2.45, "hydrostatic_bulk_modulus_GPa": 84.2}, "ground_state": {"method": "r²SCAN", "program": "dft", "energy_above_hull_meV_per_atom": 48, "magnetic_order": "antiferromagnetic"}, "notes_on_the_results": {"notes": ["With 2% less and more volume (steps of 0.02 in ln V), and the shape and atoms relaxed, in the same magnetic order, the pressure changes by +1.76 and −1.61 GPa, which is a bulk modulus of 84.2 GPa. Each 1% of volume changes a by 0.36% and c by 0.28%.", "The integral of the spin density's size, which is 0.27 μB per atom, changes by −5.13% when squeezed and by +4.65% when stretched, so d ln m/d ln V is 2.45."]}, "run_times": {"this_property": ["r²SCAN relaxation in a fixed cell, 6 runs (18 atoms, 256 k-points, spin-polarised): from 51 s (2 steps) to 88 s (4 steps) on 16 vCPUs (AMD EPYC), summing to 6.6 min."]}}